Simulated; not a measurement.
{"series": "Thermal ALD on ScSi(010) from ScI3", "what_changes": "the co-reactant", "about": "These values are gathered from the members' own records, and the series may have further members that aren't given here. A pair of members is compared in the methods that have both. The methods disagree on it if two put it in opposite orders, each by more than any stated margin, and it's otherwise too close to tell if one is within that margin. Signs are counted likewise. A percentage is null where the mean size is within the margin. Agreement between methods doesn't show that they're right.", "quantities": [{"quantity": "the lowest temperature at which the film grows, limited or not, in K"}, {"quantity": "the width of the film's window of self-limited growth up to 400 °C, in K (25 for each temperature in it)", "methods_and_checks": ["Our own mean-field simulations of thermal ALD on one face of the film, every 25 °C from 50 to 650 °C, with rate constants from plane-wave DFT: rev-vdW-DF2's structures and vibrations, and each functional's single points. Doses are 10 Pa of the precursor for 2 s and 100 Pa of each co-reactant for 10 s. optB88-vdW is close kin to rev-vdW-DF2, and RPBE has no dispersion, which can give a molecule a false barrier to landing. The model has only the film's own surface and buries free carbon only where a quantity says so, so it can miss the decomposition that ends a real window. It assumes that by-products never return, so that an uphill cycle can run, that a dose of Si or B limits itself, and that just one layer of a compound film can react in a cycle, and mixes freely. It also assumes that H and a co-reactant's own species don't crowd the precursor's, though in DFT's layers they do. Many windows rest on that, so a note gives rev-vdW-DF2's value with shared crowding where it differs. Each cycle has its own list of steps, whose choice can change a carbon-bearing precursor's growth hundreds of times, and decide whether there is any. A full layer can jam, since a step's products need their whole size in it, which can give a false lack of growth. Growth can be very sensitive to those sizes: making one residue 7% smaller cut one cycle's a hundredfold, and giving fragments that differ only in H their own sizes, in place of one, moved some onsets by over 200 K, in several functionals alike. Growth counts as the film's where it's near its composition, the precursor doesn't go on depositing with its residues, and no one foreign solid stays favoured, with over one atom a nm² of its foreign elements on the face, through all the doses (in unlimited growth, the precursor's) of the last cycle, or of most of the last ones where they swing. One usually is after some dose, so a real film may be impure. Growth doesn't count as self-limited where a longer dose of the precursor, or of a co-reactant with Al or Zn, was found to raise the deposit steeply, to several layers. All four functionals put every checked deposition from a halide, a carbonyl or RuO4 too far uphill, by about half of its enthalpy's mean size, so a lack of growth, or etching, may be false even where they agree. This model missed our pass mark against published processes (70% of each outcome right, and temperatures within 50 K, better than guessing their median and 75% in order). So did an earlier version, whose cases guided its changes. It ran at its own doses, on flat faces, and is fitted to no case, but wasn't built blind to any. Growth counted, self-limited or not, at any temperature that the paper tried, unless one foreign solid stayed favoured. The figures are rev-vdW-DF2's. Its new cases are too few for a pass. Of 6 processes that grew the metal, it grew it in 3, but all of those are just old cases with one more dose. In 6 that grew an oxide or a nitride, it grew no metal, but nothing else either. For 7 precursors, its temperatures of decomposition were a mean 219 K from the published ones (42% of the absolute temperature; +162 K with its sign), or 120 K (23%; +40 K) if their carbon can become graphite, against 85 K for guessing their median. Many of the published ones are only upper bounds, and one is disputed. On the old cases, which are no test of the changes, it grew the metal in 19 of the 24 that did (RPBE in 4, and rev-vdW-DF2 in 2 if every adsorbate crowds every other), and wrongly in 3 of the 11 that didn't. It was off by 78 K (16%; +58 K) in 18 lowest reported temperatures of growth, against 47 K for guessing, and by 267 K (50%; +255 K) in 8 of decomposition, or 126 K (24%; +37 K) with graphite, against 86 K. Temperatures outside 50 to 650 °C count as those ends, and without graphite 9 of the 15 precursors didn't decompose below 650 °C. Most of the processes that grew the metal burn the ligands of Ru, Rh or Ir, and none confirms the model's growth from a chloride, or of a silicide or an aluminide. The model also missed our pass mark on published processes for Co, Cu, Ni, Pt, W and four nitrides, with no silicide or aluminide among them. They were listed beforehand, but the model was then changed after runs on closely related cycles, and a few weren't calculated. In rev-vdW-DF2 it grew the metal in 13 of 15 that did (7 if every adsorbate crowds every other, and 4 in RPBE), though two of those were only a Cu precursor's own decomposition. The count stayed at 13 until more of nitrogen's steps were added, which made it 14, but that came after these results had been seen, so the gain is no test. It grew the metal in just 2 of 12 more that had been set aside as poorer tests. It grew a conducting nitride in 2 of 10 that did, and only from 450 °C. Of 28 that gave an oxide, another nitride or nothing, it wrongly grew the conductor in 11 (4 with that crowding), and nothing in 14. With O₂ or O₃ as the only co-reactant, all 12 processes of Co, Cu, Ni and W really gave oxides, but it gave the metal in 7. It was off by a mean 122 K (23% of the absolute temperature; +89 K with its sign) in 11 lowest reported temperatures of growth, most of all on the nitrides, against 79 K for guessing their median. In 11 temperatures of decomposition, many only bounds and none on Cu or Ni, it was off by 264 K (51%; +264 K), or 135 K (26%; +84 K) with graphite, against 66 K. Those figures count as 650 °C the 2 that didn't grow below that, and the 7 that didn't decompose (1 with graphite)."], "members": [{"member": "Si2Cl6 and then H2", "note": "In rev-vdW-DF2 ScI3's dose is over 10,000 times its vapour pressure at 50 to 325 °C, so it would probably just condense there. The model doesn't let it, so any growth there may be false.", "rev-vdW-DF2": 0.0, "r²SCAN+rVV10": 0.0, "optB88-vdW": 0.0, "RPBE": 0.0}, {"member": "Si2H6", "note": "In rev-vdW-DF2 ScI3's dose is over 10,000 times its vapour pressure at 50 to 325 °C, so it would probably just condense there. The model doesn't let it, so any growth there may be false.", "rev-vdW-DF2": 0.0, "r²SCAN+rVV10": 0.0, "optB88-vdW": 0.0, "RPBE": 0.0}, {"member": "Si3H8", "note": "In rev-vdW-DF2 ScI3's dose is over 10,000 times its vapour pressure at 50 to 325 °C, so it would probably just condense there. The model doesn't let it, so any growth there may be false.", "rev-vdW-DF2": 0.0, "r²SCAN+rVV10": 0.0, "optB88-vdW": 0.0, "RPBE": 0.0}, {"member": "SiCl4 and then H2", "note": "In rev-vdW-DF2 ScI3's dose is over 10,000 times its vapour pressure at 50 to 325 °C, so it would probably just condense there. The model doesn't let it, so any growth there may be false. Near or below the simulated amounts of Cl*, DFT's layers rebuild the face or react, so their saturation is unsure, and a real face may go on reacting.", "rev-vdW-DF2": 0.0, "r²SCAN+rVV10": 0.0, "optB88-vdW": 0.0, "RPBE": 0.0}, {"member": "SiH2Cl2", "note": "In rev-vdW-DF2 ScI3's dose is over 10,000 times its vapour pressure at 50 to 325 °C, so it would probably just condense there. The model doesn't let it, so any growth there may be false.", "rev-vdW-DF2": 0.0, "r²SCAN+rVV10": 0.0, "optB88-vdW": 0.0, "RPBE": 0.0}, {"member": "SiH2I2", "note": "In rev-vdW-DF2 ScI3's dose is over 10,000 times its vapour pressure at 50 to 325 °C, so it would probably just condense there. The model doesn't let it, so any growth there may be false.", "rev-vdW-DF2": 0.0, "r²SCAN+rVV10": 0.0, "optB88-vdW": 0.0, "RPBE": 0.0}, {"member": "SiH3CH3", "note": "In rev-vdW-DF2 ScI3's dose is over 10,000 times its vapour pressure at 50 to 325 °C, so it would probably just condense there. The model doesn't let it, so any growth there may be false.", "rev-vdW-DF2": 0.0, "r²SCAN+rVV10": 0.0, "optB88-vdW": 0.0, "RPBE": 0.0}, {"member": "SiH3Cl", "note": "In rev-vdW-DF2 ScI3's dose is over 10,000 times its vapour pressure at 50 to 325 °C, so it would probably just condense there. The model doesn't let it, so any growth there may be false. Whether the film grows up to 400 °C in rev-vdW-DF2 is reversed if a metal atom can join or leave the film with one halogen, as at a kink.", "rev-vdW-DF2": 0.0, "r²SCAN+rVV10": 0.0, "optB88-vdW": 0.0, "RPBE": 0.0}, {"member": "SiH3N(CH3)2", "note": "In rev-vdW-DF2 ScI3's dose is over 10,000 times its vapour pressure at 50 to 325 °C, so it would probably just condense there. The model doesn't let it, so any growth there may be false.", "rev-vdW-DF2": 0.0, "r²SCAN+rVV10": 0.0, "optB88-vdW": 0.0, "RPBE": 0.0}, {"member": "SiH4", "note": "In rev-vdW-DF2 ScI3's dose is over 10,000 times its vapour pressure at 50 to 325 °C, so it would probably just condense there. The model doesn't let it, so any growth there may be false. Whether the film grows up to 400 °C in rev-vdW-DF2 is reversed if a metal atom can join or leave the film with one halogen, as at a kink.", "rev-vdW-DF2": 0.0, "r²SCAN+rVV10": 0.0, "optB88-vdW": 0.0, "RPBE": 0.0}, {"member": "SiH4 and then H2", "note": "In rev-vdW-DF2 ScI3's dose is over 10,000 times its vapour pressure at 50 to 325 °C, so it would probably just condense there. The model doesn't let it, so any growth there may be false. Whether the film grows up to 400 °C in rev-vdW-DF2 is reversed if a metal atom can join or leave the film with one halogen, as at a kink.", "rev-vdW-DF2": 0.0, "r²SCAN+rVV10": 0.0, "optB88-vdW": 0.0, "RPBE": 0.0}, {"member": "SiHCl3 and then H2", "note": "With shared crowding, 0 K. In rev-vdW-DF2 ScI3's dose is over 10,000 times its vapour pressure at 50 to 325 °C, so it would probably just condense there. The model doesn't let it, so any growth there may be false.", "r²SCAN+rVV10": 0.0}]}]}